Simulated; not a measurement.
{"series": "Knocking atoms off amorphous HfO₂ with 6.7 OH per nm², then modified (OH replaced by Br: 8 in the cell, or 6.7 per nm²), along the normal", "what_changes": "the kicked atoms", "about": "These values are gathered from the members' own records, and the series may have further members that aren't given here. A pair of members is compared in the methods that have both. The methods disagree on it if two put it in opposite orders, each by more than any stated margin, and it's otherwise too close to tell if one is within that margin. Signs are counted likewise. A percentage is null where the mean size is within the margin. Agreement between methods doesn't show that they're right.", "quantities": [{"quantity": "the least kick that takes it off, in eV", "methods_and_checks": ["Molecular dynamics in r²SCAN in VASP, on few k-points, with each threshold found to within 3%. Where surfaces are compared, each has one site, chosen for its few bonds to the host, and beside a foreign atom if any is. It needn't be the easiest site. A group's atoms all get the same velocity, and the threshold for a recoil of just one of them could be quite different. A sample was searched again in other functionals. Three thresholds in r²SCAN were checked against electron-beam damage. A threshold's largest part is the energy to free an atom, which was checked by 24 elements' cohesive energies, without zero-point or spin–orbit terms. In r²SCAN those are a mean of 0.36 eV (6%) off, and the differences between elements 0.51 eV (25%), of which 94% have the right sign. The three thresholds meet the marks that were set beforehand, and those differences miss theirs, of 20%. Neither check has a surface of this sort, so it's unchecked."], "members": [{"member": "Hf from atom 80, with 6 bonds to Br and O", "note": "The search was stopped unfinished, for want of computing time. A kick of 40.36 eV took the Hf off, as HfBrO. One of 32.29 eV didn't. It probably has to squeeze past another atom."}, {"member": "HfBr from atom 80, with 6 bonds to Br, Hf and O", "note": "Hf₂Br₄O₂ leaves. It probably has to squeeze past another atom. After a weaker kick it comes back while moving fast sideways, and might then bounce off. Its own record lists doubts.", "r²SCAN": 24.5}, {"member": "HfBr₂ from atom 63, with 3 bonds to Br and O", "note": "HfBr₃O leaves. Its own record lists doubts.", "r²SCAN": 11.2}, {"member": "HfBr₃ from atom 63, with 3 bonds to Hf and O", "note": "HfBr₃O leaves. Its own record lists doubts.", "r²SCAN": 10.4}]}, {"quantity": "the frozen removal energy, in eV", "methods_and_checks": ["In VASP, on few k-points. The energy to take the kicked atoms far away with every atom frozen, theirs and the slab's, as single points on the r²SCAN structure. The slab and the free atoms are each neutral, and each the lowest that a few starting spins led to. The other methods start from r²SCAN's electronic states, and only rVV10 has long-range dispersion. Nothing relaxes, so it's more than a desorption energy. It can't be measured."], "members": [{"member": "Hf from atom 80, with 6 bonds to Br and O", "r²SCAN": 22.85, "r²SCAN+rVV10": 23.17, "PBEsol": 22.62, "RPBE": 20.45, "HSE06": 22.97}, {"member": "HfBr from atom 80, with 6 bonds to Br, Hf and O", "note": "Its own record lists doubts.", "r²SCAN": 19.73, "r²SCAN+rVV10": 20.23, "PBEsol": 19.46, "RPBE": 17.14, "HSE06": 19.69}, {"member": "HfBr₂ from atom 63, with 3 bonds to Br and O", "note": "Its own record lists doubts.", "r²SCAN": 11.63, "r²SCAN+rVV10": 12.07, "PBEsol": 11.66, "RPBE": 10.11, "HSE06": 11.54}, {"member": "HfBr₃ from atom 63, with 3 bonds to Hf and O", "note": "Its own record lists doubts.", "r²SCAN": 8.41, "r²SCAN+rVV10": 8.96, "PBEsol": 8.52, "RPBE": 6.94, "HSE06": 8.1}], "agreement": {"margin": 0.1, "all methods": {"on_each_member's_sign": {"agree": 4, "disagree": 0}, "on_each_pair's_order": {"agree": 6, "disagree": 0}}, "r²SCAN+rVV10 against r²SCAN": {"on_each_member's_sign": {"agree": 4, "disagree": 0}, "on_each_pair's_order": {"agree": 6, "disagree": 0}, "mean_difference": 0.453, "mean_absolute_difference_as_percent_of_the_mean_size": 2.9, "mean_absolute_difference_in_changes_between_members_as_percent_of_their_mean_size": 1.5}, "PBEsol against r²SCAN": {"on_each_member's_sign": {"agree": 4, "disagree": 0}, "on_each_pair's_order": {"agree": 6, "disagree": 0}, "mean_difference": -0.09, "mean_absolute_difference_as_percent_of_the_mean_size": 1.0, "mean_absolute_difference_in_changes_between_members_as_percent_of_their_mean_size": 2.7}, "RPBE against r²SCAN": {"on_each_member's_sign": {"agree": 4, "disagree": 0}, "on_each_pair's_order": {"agree": 6, "disagree": 0}, "mean_difference": -2.0, "mean_absolute_difference_as_percent_of_the_mean_size": 12.7, "mean_absolute_difference_in_changes_between_members_as_percent_of_their_mean_size": 8.2}, "HSE06 against r²SCAN": {"on_each_member's_sign": {"agree": 4, "disagree": 0}, "on_each_pair's_order": {"agree": 6, "disagree": 0}, "mean_difference": -0.08, "mean_absolute_difference_as_percent_of_the_mean_size": 0.9, "mean_absolute_difference_in_changes_between_members_as_percent_of_their_mean_size": 2.6}}}]}